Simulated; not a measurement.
{"formula": "Ra4Nb3VO12", "space_group": "Im-3m", "property": "magnetocrystalline anisotropy and orbital moments", "method": {"name": "r²SCAN with spin–orbit coupling, by second variation with a local stand-in for r²SCAN's exchange–correlation kernel in the spins' response", "program": "dft", "known_error": "On 20 ferromagnetic metals in our tests, given their measured structures and orders, it had the measured easy direction for 15 and the anisotropy constant within a factor of two for 10, but another order can reverse its sign."}, "notes": ["The finest k-mesh has 216 points, with 158 empty bands and a smearing of 0.1 eV.", "By its cubic symmetry the crystal has no anisotropy of second order.", "The remaining notes are on the crystal's structure and ground state.", "Nearly all the compounds of Ra from which the hull is built are copies of like elements' compounds, so a missing competing phase is likelier than usual.", "r²SCAN+U can choose the wrong magnetic order, or give one to a crystal that really has none."], "caution": "The crystal's structure or ground state is in some doubt; see the notes after the results.", "structure": {"cell": {"a": 8.285}, "sites": [["Ra", "8c", 0.25, 0.25, 0.25], ["Nb", "6b", 0, 0.5, 0.5], ["V", "2a", 0, 0, 0], ["O", "12d", 0.25, 0, 0.5], ["O", "12e", 0.2611, 0, 0]], "relaxed_in": "r²SCAN+U (U = 1 eV on V)", "starting_structure": "a guess, made by putting other elements into another crystal's structure, with its cell estimated from like compounds, by learned potentials and a fit to DFT's volumes"}, "values": {"anisotropy_constant_MJ_per_m3": null}, "ground_state": {"method": "r²SCAN+U", "program": "dft", "energy_above_hull_meV_per_atom": 17, "magnetic_order": "ferromagnetic"}, "notes_on_the_results": {"notes": ["None of the figures below is given as a value, since it is an oxide or a halide that comes out as a metal, which is often false and then spoils the anisotropy.", "Spin–orbit coupling is added to the collinear state by second variation. In r²SCAN the spin moments within atomic spheres are Nb −0.08, V 1.98 μB. This calculation leaves out the U, so its moments and gap differ from the ground state's. The net spin moment gives μ₀M = 0.08 T.", "Orbital moments within atomic spheres, in second variation, with the spins along a, and positive where parallel to the atom's spin: Nb −0.017; V −0.025 μB.", "The remaining notes are on the crystal's structure and ground state.", "The V ions lie on a symmetry axis and, by a rough count from the net moment, may have their d level partly filled. Uniform strains that split it led to no clearly lower state, but no run started from a Jahn–Teller distortion that alternates from ion to ion. So r²SCAN+U could have missed a gap that needs such a distortion, or an order of the orbitals or charges.", "The ground state's Fermi level lies about 0.4 eV above a gap of about 0.3 eV, with 1 electron between them for every 20 atoms.", "The crystal comes out as a metal with its U, which suits insulators: a U favours moments, and an order of charges or orbitals that would open a gap can be missed."]}, "run_times": {"this_property": ["r²SCAN single point with force-theorem magnetic anisotropy (20 atoms, 6×6×6 k-mesh, spin-polarised): 55 s on 16 vCPUs (Intel Xeon)."]}}